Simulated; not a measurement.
{"formula": "Fe5IrPt4", "space_group": "Pmmm", "property": "altermagnetism and spin splitting", "method": {"name": "r²SCAN", "program": "dft", "known_error": "Its classing of a given order agreed with a second analysis for all 137 antiferromagnets in our tests, so it is as sure as the calculated order and structure."}, "notes": ["The values leave out spin–orbit coupling.", "The remaining notes are on the crystal's structure and ground state.", "r²SCAN puts the magnetic metals Cr, Fe and Co too low in energy beside many of their compounds, so one that has been made can seem unstable, most of all where that element is among its competing phases.", "r²SCAN can give a metal moments that are too large, or that the real one lacks, and can choose the wrong order."], "structure": {"cell": {"a": 2.779, "b": 3.572, "c": 13.903}, "sites": [["Fe", "1a", 0, 0, 0], ["Fe", "2q", 0, 0, 0.2018], ["Fe", "2q", 0, 0, 0.4048], ["Ir", "1h", 0.5, 0.5, 0.5], ["Pt", "2t", 0.5, 0.5, 0.1004], ["Pt", "2t", 0.5, 0.5, 0.301]], "relaxed_in": "r²SCAN", "starting_structure": "a calculated one from the Alexandria database"}, "values": {"is_altermagnet": false, "largest_spin_moment_within_a_sphere_μB": 3.35}, "ground_state": {"method": "r²SCAN", "program": "dft", "energy_above_hull_meV_per_atom": 12, "magnetic_order": "antiferromagnetic"}, "notes_on_the_results": {"notes": ["In the calculated order, spins are opposed in all of the Fe3–Fe3 pairs at 2.65 Å and in all of the Fe1–Fe1 pairs at 2.78 Å. An element's sites are numbered as they come in the structure. The real crystal's pattern can be another.", "It isn't an altermagnet, since a translation takes one spin's atoms to the other's, which makes the two spins' bands the same at every k-point. None of the orders that were searched is one."]}}